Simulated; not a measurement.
{"formula": "Gd2ReO5", "space_group": "P4/n", "property": "Bader charges", "method": {"name": "r²SCAN, with Bader's analysis of the density", "program": "our DFT code", "known_error": "In our tests on over 100 crystals, our DFT code's and VASP's mean charges of an element differed by 0.01 e in the median, and by about 0.3 e at most, in perchlorates, where our DFT code's match a calculation with all the electrons."}, "notes": ["Sites are numbered by element in the order of the structure's list, and are given only where an element's atoms differ by 0.05 e or more.", "A Bader charge is not an oxidation state: in a salt it's usually smaller, and in an alloy it also counts how the atoms share the space.", "Our own script averages the atoms' charges, and gives any maximum of the density on a bond between two like atoms of a non-metal or metalloid to those atoms.", "The values leave out spin–orbit coupling.", "The remaining notes are on the crystal's structure and ground state.", "The gap in r²SCAN is typically 20 to 30% too narrow, by our tests.", "With spin–orbit coupling a gap in r²SCAN is usually too narrow, so it needn't be nearer the real one than the gap without.", "r²SCAN can choose the wrong magnetic order, or give one to a crystal that really has none."], "caution": "The crystal's structure or ground state is in some doubt; see the notes after the results.", "structure": {"origin_choice": 2, "cell": {"a": 8.577, "c": 5.712}, "sites": [["Gd", "8g", 0.0998, 0.6085, 0.2495], ["Re", "2c", 0.25, 0.25, 0.1511], ["Re", "2c", 0.25, 0.25, 0.5413], ["O", "2a", 0.25, 0.75, 0], ["O", "2b", 0.25, 0.75, 0.5], ["O", "8g", 0.0497, 0.1592, 0.6027], ["O", "8g", 0.0497, 0.3428, 0.0984]], "relaxed_in": "r²SCAN", "starting_structure": "a measured one from the Crystallography Open Database"}, "values": {"mean_charges_e": {"Gd": 2.2, "Re": 1.95, "O": -1.27}, "charges_of_unlike_sites_e": {"O1": -1.35, "O2": -1.35, "O3": -1.25, "O4": -1.25}, "mean_basin_volumes_Å3": {"Gd": 14.1, "Re": 12.3, "O": 12.9}}, "ground_state": {"method": "r²SCAN", "program": "our DFT code", "energy_above_hull_meV_per_atom": 0, "magnetic_order": "antiferromagnetic"}, "notes_on_the_results": {"notes": ["The remaining notes are on the crystal's structure and ground state.", "The ground state's band edges weren't searched for again with spin–orbit coupling, so its gap with that may be too wide."]}, "run_times": {"this_property": ["Our DFT code, r²SCAN single point with Bader charges (32 atoms, 90 k-points, spin-polarised): 1.9 min on 16 vCPUs (AMD EPYC)."]}}